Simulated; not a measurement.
{"formula": "La3Ag2Au", "space_group": "Cmmm", "property": "orbital make-up of the electronic states", "method": {"name": "r²SCAN, with Löwdin's projections of the states", "program": "our DFT code", "known_error": "In our tests on 61 crystals, our DFT code and VASP agreed within 0.05 eV on a centre and 1 point on a share nine times in ten, but another choice of orbitals often changes a share by 10 to 60% of itself, and typically moves a centre by 0.1 eV, or by 0.3 for an early metal's d and 0.7 for a metal's p."}, "notes": ["Our DFT code projects the states on free atoms' orbitals, made orthogonal by Löwdin's method, and our own script averages over energy, so counts and shares are approximate.", "A shell's centre is the mean energy of the middle 80% of its filled states, over all its element's atoms, and its marks are the means around their 10% and 90% points. Its count includes its share of the bonds, so a formally empty shell has one too.", "Energies are from the Fermi level, and states are counted down to −12 eV, or −17 for La 5d. A shell may have gaps between its marks, so its centre is a mean and needn't be a level. Weight in a distant band can pull a mark far out, and the centre too.", "Densities of states are of both spins, and are converged to about 5%, except beside narrow peaks and in dips. Those at the Fermi level are averaged over about 0.1 eV, so beside a steep edge they take in its tail.", "The rest of the states lies in shells that aren't named, such as most elements' outer s, or in no orbital, as between the atoms. Most metals' empty p shells aren't projected on, so their neighbours' counts and shares take in part of that weight.", "The d shell of La is wide enough to take in part of the neighbours' states, so its weight in the filled states and at the Fermi level can be too high.", "The f shell of La is empty in the free atom, so its count is mixed in from other states, and its weight in the filled states and at the Fermi level depends much on the projection.", "These states are calculated without spin–orbit coupling, which would split Au 5d."], "structure": {"cell": {"a": 5.334, "b": 16.113, "c": 3.828}, "sites": [["La", "2a", 0, 0, 0], ["La", "4i", 0, 0.3397, 0], ["Ag", "4j", 0, 0.1759, 0.5], ["Au", "2c", 0.5, 0, 0.5]], "relaxed_in": "r²SCAN", "starting_structure": "a calculated one from the Alexandria database"}, "values": {"filled_shells": {"La 5d": {"electrons_per_atom": 2.2, "centre_eV": -1.94, "lower_mark_eV": -5.2, "upper_mark_eV": -0.2}, "La 4f": {"electrons_per_atom": 0.2, "centre_eV": -1.72, "lower_mark_eV": -5.1, "upper_mark_eV": -0.1}, "Ag 4d": {"electrons_per_atom": 9.7, "centre_eV": -5.03, "lower_mark_eV": -5.3, "upper_mark_eV": -4.6}, "Au 5d": {"electrons_per_atom": 9.5, "centre_eV": -4.93, "lower_mark_eV": -5.3, "upper_mark_eV": -4.4}}, "states_at_the_fermi_level_per_eV_per_atom": 0.76, "mean_states_per_eV_per_atom_in_ranges_from_the_fermi_level": {"−1.5 to 0 eV": 0.63, "−0.3 to 0 eV": 0.79, "0 to 0.3 eV": 0.99, "0 to 1.5 eV": 1.39}, "shares_at_the_fermi_level_percent": {"La 5d": 66, "La 4f": 8, "Ag 4d": 3, "Au 5d": 2, "the rest": 21}, "states_at_the_fermi_level_per_eV_per_atom_of_its_element": {"La 5d": 1.01, "La 4f": 0.13, "Ag 4d": 0.066, "Au 5d": 0.085}}, "ground_state": {"method": "r²SCAN", "program": "our DFT code", "energy_above_hull_meV_per_atom": 21, "magnetic_order": "none"}, "notes_on_the_results": {"notes": ["Within 1.5 eV of the Fermi level the density of states, per eV and atom and averaged over about 0.1 eV, is highest (3.47) at the upper end of that range. Within 1.5 eV of the Fermi level it is lowest (0.21) at the lower end of that range."]}, "run_times": {"this_property": ["Our DFT code, r²SCAN single point with density of states (6 atoms, 441 k-points, 2,873-point k-mesh for the density of states): 42 s on 16 vCPUs (AMD EPYC)."]}}